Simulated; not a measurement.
{"material": "amorphous SiO₂/largely crystalline HfO₂ with an oxide layer of 75% Zr and 25% Pr", "family": "dipole layers between amorphous silica and largely crystalline hafnia", "design": {"dopant": "Pr", "codopant": "Zr", "share": 75}, "added_cations_1e14_per_cm2": {"Pr": 1.81, "Zr": 5.44}, "method": "Learned potentials made this structure. NEP89 quenched the two films, and PET-MAD relaxed them, and then, with every mass set to 25 u, melted the middle of the stack at 5000 K, held it at 3200 K for 4.5 ps, cooled it to 1400 K in 9 ps and then to 100 K, and relaxed it. r²SCAN in our DFT code at 500 eV (PAW, Γ point, dipole correction) then relaxed it for up to 12 steps, towards 0.12 eV/Å. Atoms tagged 0 stayed where the potentials put them, and those tagged 2 moved as one body. The undoped stacks' and crystalline oxides' values were calculated beforehand in our DFT code, with the same PAW files. A threshold shift is the vacuum step of a blank, which is the same stack with a layer of HfO₂, less this stack's. The learned potential is poor for open 4f shells, so it melted La in place of Pr, and only the DFT relaxation tells the two apart. There Pr is trivalent, with its 4f electrons held in the core, so their levels are left out of the gap.", "check_against_measurements": "This method missed its check: for six elements, differences between mean shifts were 0.32 V off, where 0.25 was allowed and predicting no change gives 0.44. That supports a large change's direction, and not its size. The other quantities are unchecked. No measured shift was compared for Pr. No measured shift was compared for Zr.", "limits": "There is no silicon channel, gate metal or fixed charge, and the layer was put at the interface by hand. The potentials have no explicit long-range electrostatics. PET-MAD's energies favour large dipoles more than r²SCAN's do, so it probably exaggerates differences between layers. The slab's free faces can set its gap. The melt's height is fixed by an assumed volume for each oxide, which the added thickness mostly repeats.", "note": "This is one small glass. Its step scatters from glass to glass by 0.6 to 1.2 V, depending on the layer, so only the mean of many is a prediction. A state's shares are as our DFT code divides it among the atoms, and another division would give other shares.", "caution": "Some of these results are doubtful; see the notes after them.", "zero_of_the_shifts": "The blank only adds HfO₂ to HfO₂, which should shift nothing, yet its vacuum step lies 0.26 ± 0.05 V from that of the stack with no layer, for an unknown cause. So the zero of these shifts is unsure by about that much, and those from the blank were mostly more negative than the measured ones.", "threshold_shift_of_all_cells_V": {"mean": -0.261, "standard_error": 0.068, "cells": 128, "mean_from_the_stack_with_no_layer": 0.004}, "r2SCAN": {"vacuum_step_hafnia_less_silica_eV": -1.699, "slab_gap_eV": 3.391, "highest_filled_state_shares": {"O": 0.95, "Si": 0.03, "Hf": 0.0, "Pr": 0.01, "Zr": 0.01}, "lowest_empty_state_shares": {"O": 0.32, "Si": 0.01, "Hf": 0.11, "Pr": 0.0, "Zr": 0.56}, "threshold_shift_V": 0.902, "largest_force_left_eV_per_angstrom": 0.117, "dopants": {"Pr": {"effective_coordination_number": 5.05, "oxygen_bond_angstrom": 2.408, "share_of_its_oxygens_on_Si": 0.89, "share_of_its_oxygens_on_Hf": 0.11}, "Zr": {"effective_coordination_number": 5.01, "oxygen_bond_angstrom": 2.075, "share_of_its_oxygens_on_Si": 0.26, "share_of_its_oxygens_on_Hf": 0.74}}, "Si_O_Si_bridges": 40, "oxygens_on_one_Si": 16, "O_O_bonds": 0}, "structure_from_the_learned_potentials": {"cell_angstrom": [10.5, 10.5, 29.0], "elements": "O Si O O Si O O O Si O O O Si Si O O Si O O Si Si Si O O O O O O O Si Si O O Si O Si Si O Si O O O O O O O Si O O Si O Si O Si O Si O O O Si O O O Si O O Si Si O O O O O O Hf O O Hf O Hf O Hf O O Hf O O O O O O Hf O O Hf Hf O O Hf O Hf O O O O O O Hf Hf Hf O Hf O Hf Hf O Hf O O O O Hf O O O Hf Hf O O Hf O O O Hf O O Hf O O O Hf O O O Pr O O O Zr O O O Zr O Zr O O Zr Zr O O Pr O O O O Zr", "tags": "11101001111001111000000001101101110011010000100011111010011010010000101122212222121121212211212111112211211111222112112211221221122212111222122111111111111111111111111", "positions_angstrom": [[0.838, 9.336, 14.42], [4.69, 8.873, 12.916], [6.006, 6.239, 9.076], [5.727, 4.44, 7.221], [3.323, 6.274, 13.97], [9.86, 3.636, 5.821], [4.069, 10.345, 7.56], [9.93, 9.191, 10.165], [0.557, 0.967, 11.754], [6.829, 3.778, 9.528], [2.108, 6.481, 15.079], [3.89, 1.062, 5.218], [5.192, 7.603, 6.006], [7.174, 2.18, 9.607], [10.14, 5.802, 12.475], [3.395, 5.445, 8.785], [2.067, 6.412, 9.034], [2.062, 2.992, 5.57], [9.553, 6.292, 5.979], [6.739, 4.906, 8.379], [4.602, 10.347, 6.015], [10.162, 10.208, 6.447], [0.714, 2.523, 7.758], [4.682, 3.587, 5.133], [3.867, 2.398, 7.476], [5.982, 8.04, 12.492], [1.845, 10.452, 11.569], [0.279, 1.008, 5.65], [8.699, 2.006, 8.954], [8.649, 8.744, 9.298], [3.622, 2.554, 5.856], [1.151, 6.183, 10.321], [3.726, 1.548, 12.585], [7.424, 7.638, 11.946], [6.201, 0.14, 6.182], [4.479, 6.776, 8.849], [1.0, 5.802, 16.02], [0.444, 1.698, 10.263], [4.22, 1.172, 8.502], [3.416, 1.114, 9.892], [7.399, 4.626, 5.245], [4.439, 8.884, 5.308], [8.222, 4.952, 7.692], [5.248, 6.187, 5.211], [5.847, 1.422, 8.956], [1.017, 6.368, 7.687], [5.783, 4.693, 5.629], [9.318, 7.638, 8.315], [0.75, 2.152, 12.799], [8.643, 5.286, 12.788], [4.92, 9.985, 14.091], [3.386, 0.503, 11.415], [4.268, 9.663, 11.564], [8.778, 4.847, 6.146], [7.628, 8.2, 10.457], [7.301, 9.563, 6.685], [8.658, 9.953, 5.906], [7.287, 1.789, 11.196], [4.631, 5.658, 14.68], [10.303, 7.266, 7.071], [6.135, 2.79, 13.406], [10.142, 0.188, 8.001], [4.367, 7.405, 7.376], [7.542, 2.43, 12.684], [7.586, 9.566, 8.288], [0.325, 8.695, 6.417], [10.347, 1.604, 8.769], [0.586, 2.57, 6.142], [8.547, 3.708, 12.459], [6.732, 8.081, 6.282], [8.337, 5.579, 14.368], [3.22, 7.642, 9.547], [8.73, 9.502, 21.852], [5.23, 6.779, 22.051], [1.731, 8.253, 23.437], [6.981, 5.39, 20.256], [3.472, 1.858, 23.861], [10.477, 0.417, 22.331], [5.223, 4.25, 21.855], [10.477, 5.666, 22.338], [10.199, 6.832, 16.266], [5.232, 8.252, 23.442], [4.321, 7.548, 16.841], [8.739, 9.535, 15.524], [6.978, 0.415, 22.338], [3.807, 8.618, 19.282], [6.976, 1.855, 23.866], [3.553, 3.143, 19.367], [10.48, 9.548, 23.804], [1.728, 6.779, 22.049], [6.201, 9.334, 18.039], [8.664, 4.243, 19.761], [1.727, 1.529, 22.045], [3.551, 7.816, 13.413], [8.724, 3.002, 23.442], [1.863, 9.54, 19.661], [0.389, 0.918, 16.022], [4.92, 5.408, 18.113], [7.066, 2.029, 17.31], [3.435, 5.532, 20.162], [1.724, 3.001, 23.438], [6.983, 9.549, 23.814], [10.291, 2.897, 19.678], [0.267, 4.467, 15.558], [3.48, 7.109, 23.861], [5.214, 1.328, 18.333], [9.024, 2.741, 16.931], [5.302, 4.245, 19.712], [10.451, 1.675, 17.976], [3.356, 6.838, 18.545], [10.477, 1.854, 23.862], [3.478, 5.666, 22.336], [8.729, 6.779, 22.05], [5.386, 9.413, 16.24], [10.434, 6.954, 18.505], [8.727, 1.532, 22.049], [8.768, 4.65, 16.223], [0.012, 0.016, 20.099], [3.482, 9.551, 23.813], [10.481, 7.106, 23.865], [1.594, 7.506, 19.585], [8.662, 9.823, 19.656], [5.235, 9.5, 21.856], [5.228, 1.528, 22.052], [0.852, 8.761, 17.719], [8.731, 8.253, 23.439], [6.977, 5.664, 22.339], [0.044, 5.481, 20.179], [7.654, 6.379, 16.64], [3.477, 0.415, 22.335], [6.968, 4.297, 23.816], [1.734, 9.5, 21.852], [1.762, 0.546, 18.156], [5.224, 3.003, 23.441], [6.974, 0.181, 20.302], [7.007, 3.129, 19.136], [5.191, 10.142, 19.566], [8.719, 4.252, 21.858], [6.982, 7.105, 23.867], [1.725, 4.25, 21.855], [8.363, 7.664, 15.156], [10.47, 4.297, 23.812], [3.473, 4.3, 23.813], [3.378, 0.362, 20.24], [0.441, 8.194, 11.886], [8.554, 8.065, 13.075], [6.794, 3.865, 16.414], [1.691, 5.801, 17.594], [5.701, 6.042, 16.291], [8.283, 1.489, 13.757], [2.777, 5.338, 12.808], [9.972, 10.447, 12.36], [9.738, 0.305, 14.39], [9.305, 5.164, 18.12], [4.838, 1.644, 14.333], [1.544, 3.054, 17.855], [3.825, 2.494, 15.84], [1.577, 9.773, 16.198], [3.334, 1.853, 17.649], [7.517, 6.019, 11.885], [3.534, 10.304, 16.453], [1.207, 4.244, 11.795], [6.37, 7.932, 15.267], [8.913, 8.0, 19.102], [8.612, 0.69, 18.185], [6.188, 0.871, 15.878], [1.634, 4.06, 19.605]]}, "structure_after_r2SCAN": {"cell_angstrom": [10.5, 10.5, 29.0], "elements": "O Si O O Si O O O Si O O O Si Si O O Si O O Si Si Si O O O O O O O Si Si O O Si O Si Si O Si O O O O O O O Si O O Si O Si O Si O Si O O O Si O O O Si O O Si Si O O O O O O Hf O O Hf O Hf O Hf O O Hf O O O O O O Hf O O Hf Hf O O Hf O Hf O O O O O O Hf Hf Hf O Hf O Hf Hf O Hf O O O O Hf O O O Hf Hf O O Hf O O O Hf O O Hf O O O Hf O O O Pr O O O Zr O O O Zr O Zr O O Zr Zr O O Pr O O O O Zr", "tags": "11101001111001111000000001101101110011010000100011111010011010010000101122212222121121212211212111112211211111222112112211221221122212111222122111111111111111111111111", "positions_angstrom": [[0.748, 9.344, 14.227], [4.613, 8.837, 12.748], [6.003, 6.234, 9.081], [5.727, 4.44, 7.221], [3.258, 6.238, 13.752], [9.86, 3.636, 5.821], [4.069, 10.345, 7.56], [9.914, 9.181, 10.145], [0.49, 0.942, 11.713], [6.827, 3.763, 9.515], [2.048, 6.444, 14.868], [3.89, 1.062, 5.218], [5.192, 7.603, 6.006], [7.168, 2.166, 9.57], [10.082, 5.807, 12.427], [3.393, 5.446, 8.762], [2.073, 6.412, 9.032], [2.062, 2.992, 5.57], [9.553, 6.292, 5.979], [6.739, 4.906, 8.379], [4.602, 10.347, 6.015], [10.162, 10.208, 6.447], [0.714, 2.523, 7.758], [4.682, 3.587, 5.133], [3.867, 2.398, 7.476], [5.894, 7.965, 12.365], [1.763, 10.408, 11.509], [0.279, 1.008, 5.65], [8.702, 2.011, 8.936], [8.643, 8.749, 9.275], [3.622, 2.554, 5.856], [1.142, 6.172, 10.31], [3.603, 1.515, 12.508], [7.353, 7.621, 11.826], [6.201, 0.14, 6.182], [4.479, 6.776, 8.849], [0.917, 5.812, 15.807], [0.442, 1.745, 10.26], [4.22, 1.172, 8.502], [3.344, 1.132, 9.843], [7.399, 4.626, 5.245], [4.439, 8.884, 5.308], [8.222, 4.952, 7.692], [5.248, 6.187, 5.211], [5.833, 1.41, 8.945], [1.017, 6.368, 7.687], [5.783, 4.693, 5.629], [9.318, 7.638, 8.315], [0.66, 2.081, 12.81], [8.573, 5.286, 12.655], [4.848, 9.944, 13.922], [3.299, 0.472, 11.331], [4.226, 9.662, 11.41], [8.778, 4.847, 6.146], [7.562, 8.233, 10.376], [7.301, 9.563, 6.685], [8.658, 9.953, 5.906], [7.275, 1.733, 11.144], [4.6, 5.708, 14.454], [10.303, 7.266, 7.071], [6.025, 2.82, 13.24], [10.142, 0.188, 8.001], [4.367, 7.405, 7.376], [7.461, 2.456, 12.59], [7.586, 9.566, 8.288], [0.325, 8.695, 6.417], [10.347, 1.604, 8.769], [0.586, 2.57, 6.142], [8.498, 3.707, 12.324], [6.732, 8.081, 6.282], [8.187, 5.589, 14.206], [3.22, 7.635, 9.552], [8.596, 9.688, 21.583], [5.097, 6.966, 21.783], [1.598, 8.44, 23.168], [6.856, 5.541, 19.987], [3.339, 2.044, 23.592], [10.343, 0.603, 22.062], [5.09, 4.436, 21.586], [10.344, 5.852, 22.069], [10.145, 6.88, 16.022], [5.099, 8.439, 23.173], [4.211, 7.656, 16.589], [8.638, 9.565, 15.376], [6.845, 0.602, 22.07], [3.674, 8.757, 19.019], [6.842, 2.041, 23.597], [3.414, 3.305, 19.118], [10.347, 9.735, 23.536], [1.595, 6.965, 21.78], [6.105, 9.432, 17.854], [8.538, 4.361, 19.511], [1.593, 1.716, 21.776], [3.428, 7.783, 13.166], [8.591, 3.188, 23.173], [1.756, 9.636, 19.406], [0.283, 0.954, 15.857], [4.8, 5.528, 17.867], [6.952, 2.094, 17.119], [3.347, 5.698, 19.917], [1.591, 3.188, 23.17], [6.85, 9.735, 23.546], [10.172, 3.024, 19.478], [0.161, 4.487, 15.36], [3.346, 7.296, 23.592], [5.093, 1.465, 18.127], [8.924, 2.798, 16.788], [5.182, 4.38, 19.462], [10.34, 1.704, 17.831], [3.238, 6.964, 18.286], [10.343, 2.041, 23.593], [3.344, 5.852, 22.067], [8.596, 6.966, 21.782], [5.302, 9.447, 16.031], [10.337, 7.053, 18.253], [8.594, 1.719, 21.78], [8.67, 4.665, 16.027], [-0.136, 0.167, 19.764], [3.349, 9.738, 23.544], [10.348, 7.293, 23.597], [1.484, 7.608, 19.357], [8.499, 9.91, 19.397], [5.102, 9.686, 21.587], [5.095, 1.715, 21.783], [0.851, 8.788, 17.442], [8.598, 8.439, 23.17], [6.844, 5.851, 22.071], [-0.1, 5.638, 19.939], [7.59, 6.41, 16.478], [3.344, 0.602, 22.066], [6.834, 4.484, 23.547], [1.601, 9.687, 21.583], [1.682, 0.606, 17.91], [5.091, 3.19, 23.172], [6.847, 0.343, 20.048], [6.886, 3.243, 18.928], [5.064, 10.281, 19.332], [8.585, 4.438, 21.589], [6.848, 7.292, 23.598], [1.591, 4.437, 21.586], [8.304, 7.697, 15.004], [10.336, 4.484, 23.543], [3.34, 4.487, 23.544], [3.244, 0.507, 19.979], [0.402, 8.173, 11.879], [8.494, 8.057, 12.938], [6.687, 3.916, 16.208], [1.588, 5.824, 17.395], [5.64, 6.094, 16.07], [8.184, 1.587, 13.732], [2.742, 5.229, 12.65], [9.839, 10.467, 12.251], [9.626, 0.362, 14.256], [9.253, 5.232, 17.884], [4.738, 1.672, 14.202], [1.397, 3.104, 17.64], [3.734, 2.63, 15.65], [1.545, 9.859, 15.954], [3.205, 1.975, 17.426], [7.495, 6.011, 11.701], [3.485, 10.462, 16.189], [1.064, 4.196, 11.744], [6.314, 7.958, 15.107], [8.827, 8.104, 18.829], [8.466, 0.738, 17.926], [6.09, 0.919, 15.691], [1.492, 4.199, 19.328]]}, "notes_on_the_results": {"known_limit": "Where our DFT code holds a lanthanide's 4f shell in the core, it uses pslibrary's PAW files with an added f projector. That projector was set by agreement with VASP, so a repeat in VASP isn't wholly independent. "}, "run_times": ["melt and quench of 2 cells with the learned potential PET-MAD, 64 runs (167 atoms): 2,138 to 7,939 s each on 4 vCPUs (AMD EPYC, Intel Xeon).", "r²SCAN relaxation in our DFT code, 128 runs (167 atoms): 136 to 1,283 s each on 16 vCPUs (AMD EPYC, Intel Xeon).", "HSE06 single point in our DFT code, 4 runs (167 atoms): 531 to 1,352 s each on 16 vCPUs (AMD EPYC, Intel Xeon)."]}